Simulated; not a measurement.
{"formula": "Y2Ag2Zn3", "space_group": "C2/m", "property": "relaxed structure and formation energy", "method": {"name": "r²SCAN", "program": "dft", "known_error": "On alloys and other crystals with few anions or none in our tests, it missed measured formation enthalpies by 0.05 eV per atom and volumes by 1.5% on average. Its competing phases and elements may have used any of our builds. Put on one zero, their energies agreed within 0.13 meV per atom in nine of ten, but about one magnetic run in fifty ended in another state."}, "notes": ["A learned potential took the relaxation's first steps, and DFT finished it. No distortion of lower symmetry was looked for, except any that an order of spins or orbitals brings, so the crystal may be unstable against one.", "The hull is built from a list of measured and predicted phases of these elements, in the same method. Most of those were relaxed by a learned potential and then loosely by DFT, which in a few left the potential's cell as it was.", "In our tests the cohesive energies of 22 transition metals missed by 0.4 eV per atom on average, and a compound carries its elements' errors in proportion.", "The states at the Fermi level are averaged over about 0.1 eV.", "A label such as Zn1 counts that element's sites, in the structure's order.", "The formation energy is relative to hcp Y (ferromagnetic in r²SCAN, unlike the real metal; the moments lower that metal by about 40 meV per Y atom), fcc Ag and hcp Zn.", "Our list of phases has no other structure of this formula, so none was compared."], "structure": {"cell": {"a": 9.928, "b": 4.545, "c": 6.588, "beta": 111.38}, "sites": [["Y", "4i", 0.3496, 0, 0.2377], ["Ag", "4i", 0.3532, 0, 0.7677], ["Zn", "2a", 0, 0, 0], ["Zn", "4i", 0.0942, 0, 0.4167]], "relaxed_in": "r²SCAN", "before_relaxation": {"source": "a calculated one from the Alexandria database", "space_group": "C2/m", "cell": {"a": 9.996, "b": 4.587, "c": 6.662, "beta": 111.73}, "sites": [["Y", "4i", 0.3489, 0, 0.2386], ["Ag", "4i", 0.3547, 0, 0.7733], ["Zn", "2a", 0, 0, 0], ["Zn", "4i", 0.0966, 0, 0.42]]}}, "values": {"formation_energy_eV_per_atom": -0.324, "energy_above_hull_meV_per_atom": 58, "cohesive_energy_eV_per_atom": 2.95, "band_gap_eV": 0.0, "states_at_fermi_level_per_eV_per_atom": 0.49, "unenhanced_sommerfeld_coefficient_mJ_per_K2_per_mol_of_atoms": 1.16, "density_g_per_cm3": 7.08, "volume_Å3_per_atom": 19.77, "magnetic_order": "none", "dimensions_of_bonding": 3, "is_polar": false, "nearest_neighbours_Å": {"Zn–Zn": 2.49, "Ag–Zn": 2.72, "Y–Ag": 2.96}, "neighbours": {"Y": "5 Ag at 2.96 to 3.48 Å, 8 Zn at 3.12 to 3.40 Å and 1 Y at 3.65 Å", "Ag": "5 Zn (2 at 2.72, 1 at 2.76 and 2 at 2.83 Å), 5 Y at 2.96 to 3.48 Å and 1 Ag at 3.37 Å", "Zn1": "2 Zn at 2.56 Å (180° apart), 4 Ag at 2.83 Å and 6 Y (2 at 3.25 and 4 at 3.40 Å)", "Zn2": "2 Zn at 2.49 and 2.56 Å, 3 Ag (2 at 2.72 and 1 at 2.76 Å) and 5 Y (2 at 3.12, 1 at 3.16 and 2 at 3.22 Å)"}, "lowest_mixture_of_other_formulas": [{"formula": "YZn2", "space_group": "Imma", "share_of_atoms": 0.429, "formation_energy_eV_per_atom": -0.453, "structure_is_by_analogy": true}, {"formula": "Y2Ag4Zn3", "space_group": "Fmmm", "share_of_atoms": 0.429, "formation_energy_eV_per_atom": -0.333, "structure_is_from": "Alexandria"}, {"formula": "YAg2", "space_group": "I4/mmm", "share_of_atoms": 0.143, "formation_energy_eV_per_atom": -0.315, "structure_is_from": "the Materials Project"}], "energy_above_that_mixture_meV_per_atom": 58}, "notes_on_the_results": {"notes": ["No lower state came from starting with parallel or opposed spins. The first, coarse run had moments, which died in the relaxation."]}, "run_times": {"relaxation_and_ground_state": ["The learned potential PET-MAD, first guess at the structure, which DFT may not use (7 atoms): 14 s on 4 vCPUs (AMD EPYC).", "r²SCAN single point, 7 runs (7 atoms): from 10 s (240 k-points, light settings) to 24 s (240 k-points, spin-polarised, light settings) on 4 vCPUs (AMD EPYC), summing to 1.8 min.", "r²SCAN single point, 5 runs: from 9 s (7 atoms, 672 k-points) to 21 s (14 atoms, 144 k-points, spin-polarised, light settings) on 16 vCPUs (AMD EPYC), summing to 72 s.", "r²SCAN relaxation, 3 runs (7 atoms, 4 steps): from 14 s (672 k-points) to 24 s (288 k-points, spin-polarised) on 16 vCPUs (AMD EPYC), summing to 53 s.", "r²SCAN single point with band energies (7 atoms, 324 k-points, bands at 424 k-points): 9 s on 16 vCPUs (AMD EPYC).", "Together these used 44 vCPU-minutes."]}}